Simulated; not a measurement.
{"series": "dissociative adsorption, as the strain changes (reaction: B₂H₆(g) → BH₃* + BH₃(g); crystal: Si; face: (001)-2×1; cover of the other sites: H; at the two atoms of one dimer (bare Si and bare Si))", "what_changes": "the strain", "about": "These values are gathered from the members' own records, and the series may have further members that aren't given here. A pair of members is compared in the methods that have both. The methods disagree on it if two put it in opposite orders, each by more than any stated margin, and it's otherwise too close to tell if one is within that margin. Signs are counted likewise. A percentage is null where the mean size is within the margin. Agreement between methods doesn't show that they're right.", "quantities": [{"quantity": "the largest rise on the whole way from the reactants to the products, any desorption included, in eV", "methods_and_checks": [{"for": ["strained by −3.0% in its plane", "strained by +1.5% in its plane", "strained by +3.0% in its plane"], "about": "Plane-wave PAW DFT on slabs in the DFT code, with no zero-point terms. A learned potential proposed the structures, r²SCAN+rVV10 converged them, and any other method is a single point on those. This sort of step missed our check against measurements. Against 3 measured activation energies of hydrides' and HCl's sticking on Si(001) and Ge(001), with zero-point terms added and the lowest of our mechanisms for each, r²SCAN+rVV10 was off by 0.33 eV on average (98% of their mean size), and too low in each. On the same structures the error was 0.26 eV (77%) in HSE06-D3(BJ), 0.21 eV (62%) in rev-vdW-DF2, 0.19 eV (57%) in RPBE. An apparent activation energy of sticking is only a rough measure of the saddle's energy from the gas. RPBE has no dispersion term, so can put a state that dispersion binds, as it does a large adsorbed molecule, far too high. The methods' agreement is therefore also counted without it. A value “on a cluster” is a hybrid's on the slab, corrected to the named method on a cluster that is cut from it, and so isn't independent of that hybrid's."}, {"for": ["strained by −1.5% in its plane", "none"], "about": "Plane-wave PAW DFT on slabs in the DFT code, with no zero-point terms. A learned potential proposed the structures, r²SCAN+rVV10 converged them, and any other method is a single point on those. This sort of step missed our check against measurements. Against 3 measured activation energies of hydrides' and HCl's sticking on Si(001) and Ge(001), with zero-point terms added and the lowest of our mechanisms for each, r²SCAN+rVV10 was off by 0.33 eV on average (98% of their mean size), and too low in each. On the same structures the error was 0.26 eV (77%) in HSE06-D3(BJ), 0.21 eV (62%) in rev-vdW-DF2, 0.19 eV (57%) in RPBE. An apparent activation energy of sticking is only a rough measure of the saddle's energy from the gas. RPBE has no dispersion term, so can put a state that dispersion binds, as it does a large adsorbed molecule, far too high. The methods' agreement is therefore also counted without it."}], "members": [{"member": "strained by −3.0% in its plane", "note": "Its own record lists a doubt.", "r²SCAN+rVV10": 0.58, "CCSD(T) on a cluster": 0.4, "HSE06-D3(BJ)": 0.63, "rev-vdW-DF2": 0.55, "RPBE": 0.31, "ωB97M-V": 0.43}, {"member": "strained by −1.5% in its plane", "note": "Its value was withheld."}, {"member": "none", "note": "Its own record says why its value may be off, so it's left out here."}, {"member": "strained by +1.5% in its plane", "r²SCAN+rVV10": 0.6, "CCSD(T) on a cluster": 0.42, "HSE06-D3(BJ)": 0.64, "rev-vdW-DF2": 0.57, "RPBE": 0.34, "ωB97M-V on a cluster": 0.45}, {"member": "strained by +3.0% in its plane", "r²SCAN+rVV10": 0.6, "CCSD(T) on a cluster": 0.43, "HSE06-D3(BJ)": 0.65, "rev-vdW-DF2": 0.57, "RPBE": 0.34, "ωB97M-V on a cluster": 0.46}], "agreement": {"margin": 0.03, "all methods but CCSD(T) on a cluster and RPBE and ωB97M-V on a cluster": {"on_each_member's_sign": {"agree": 3, "disagree": 0}, "on_each_pair's_order": {"agree": 0, "disagree": 0, "too_close_to_tell": 3}}, "all methods": {"on_each_member's_sign": {"agree": 3, "disagree": 0}, "on_each_pair's_order": {"agree": 0, "disagree": 0, "too_close_to_tell": 3}}, "HSE06-D3(BJ) against r²SCAN+rVV10": {"on_each_member's_sign": {"agree": 3, "disagree": 0}, "on_each_pair's_order": {"agree": 0, "disagree": 0, "too_close_to_tell": 3}, "mean_difference": 0.0467, "mean_absolute_difference_as_percent_of_the_mean_size": 7.9, "mean_absolute_difference_in_changes_between_members_as_percent_of_their_mean_size": null}, "rev-vdW-DF2 against r²SCAN+rVV10": {"on_each_member's_sign": {"agree": 3, "disagree": 0}, "on_each_pair's_order": {"agree": 0, "disagree": 0, "too_close_to_tell": 3}, "mean_difference": -0.03, "mean_absolute_difference_as_percent_of_the_mean_size": 5.1, "mean_absolute_difference_in_changes_between_members_as_percent_of_their_mean_size": null}, "CCSD(T) on a cluster against r²SCAN+rVV10": {"on_each_member's_sign": {"agree": 3, "disagree": 0}, "on_each_pair's_order": {"agree": 0, "disagree": 0, "too_close_to_tell": 3}, "mean_difference": -0.177, "mean_absolute_difference_as_percent_of_the_mean_size": 29.8, "mean_absolute_difference_in_changes_between_members_as_percent_of_their_mean_size": null}, "RPBE against r²SCAN+rVV10": {"on_each_member's_sign": {"agree": 3, "disagree": 0}, "on_each_pair's_order": {"agree": 0, "disagree": 0, "too_close_to_tell": 3}, "mean_difference": -0.263, "mean_absolute_difference_as_percent_of_the_mean_size": 44.4, "mean_absolute_difference_in_changes_between_members_as_percent_of_their_mean_size": null}, "ωB97M-V on a cluster against r²SCAN+rVV10": {"on_each_member's_sign": {"agree": 2, "disagree": 0}, "on_each_pair's_order": {"agree": 0, "disagree": 0, "too_close_to_tell": 1}, "mean_difference": -0.145, "mean_absolute_difference_as_percent_of_the_mean_size": 24.2, "mean_absolute_difference_in_changes_between_members_as_percent_of_their_mean_size": null}}}, {"quantity": "the adsorption energy, in eV", "methods_and_checks": [{"for": ["strained by −3.0% in its plane", "strained by +1.5% in its plane", "strained by +3.0% in its plane"], "about": "Plane-wave PAW DFT on slabs in the DFT code, with no zero-point terms. A learned potential proposed the structures, r²SCAN+rVV10 converged them, and any other method is a single point on those. This sort of step missed our check against measurements. Against 3 measured activation energies of hydrides' and HCl's sticking on Si(001) and Ge(001), with zero-point terms added and the lowest of our mechanisms for each, r²SCAN+rVV10 was off by 0.33 eV on average (98% of their mean size), and too low in each. On the same structures the error was 0.26 eV (77%) in HSE06-D3(BJ), 0.21 eV (62%) in rev-vdW-DF2, 0.19 eV (57%) in RPBE. An apparent activation energy of sticking is only a rough measure of the saddle's energy from the gas. RPBE has no dispersion term, so can put a state that dispersion binds, as it does a large adsorbed molecule, far too high. The methods' agreement is therefore also counted without it. A value “on a cluster” is a hybrid's on the slab, corrected to the named method on a cluster that is cut from it, and so isn't independent of that hybrid's."}, {"for": ["strained by −1.5% in its plane", "none"], "about": "Plane-wave PAW DFT on slabs in the DFT code, with no zero-point terms. A learned potential proposed the structures, r²SCAN+rVV10 converged them, and any other method is a single point on those. This sort of step missed our check against measurements. Against 3 measured activation energies of hydrides' and HCl's sticking on Si(001) and Ge(001), with zero-point terms added and the lowest of our mechanisms for each, r²SCAN+rVV10 was off by 0.33 eV on average (98% of their mean size), and too low in each. On the same structures the error was 0.26 eV (77%) in HSE06-D3(BJ), 0.21 eV (62%) in rev-vdW-DF2, 0.19 eV (57%) in RPBE. An apparent activation energy of sticking is only a rough measure of the saddle's energy from the gas. RPBE has no dispersion term, so can put a state that dispersion binds, as it does a large adsorbed molecule, far too high. The methods' agreement is therefore also counted without it."}], "members": [{"member": "strained by −3.0% in its plane", "note": "Its own record lists a doubt.", "r²SCAN+rVV10": -0.31, "CCSD(T) on a cluster": -0.29, "HSE06-D3(BJ)": -0.41, "rev-vdW-DF2": -0.3, "RPBE": 0.1, "ωB97M-V": -0.37}, {"member": "strained by −1.5% in its plane", "note": "Its own record lists a doubt. Its largest rise ends at a product far above its lowest.", "r²SCAN+rVV10": -0.3, "HSE06-D3(BJ)": -0.39, "rev-vdW-DF2": -0.29, "RPBE": 0.1}, {"member": "none", "note": "Its own record lists a doubt. Its largest rise ends at a product far above its lowest.", "r²SCAN+rVV10": -0.27, "HSE06-D3(BJ)": -0.38, "rev-vdW-DF2": -0.29, "RPBE": 0.21}, {"member": "strained by +1.5% in its plane", "r²SCAN+rVV10": -0.26, "CCSD(T) on a cluster": -0.16, "HSE06-D3(BJ)": -0.33, "rev-vdW-DF2": -0.26, "RPBE": 0.1, "ωB97M-V on a cluster": -0.29}, {"member": "strained by +3.0% in its plane", "r²SCAN+rVV10": -0.22, "CCSD(T) on a cluster": -0.1, "HSE06-D3(BJ)": -0.3, "rev-vdW-DF2": -0.24, "RPBE": 0.1, "ωB97M-V on a cluster": -0.26}], "agreement": {"margin": 0.03, "all methods but CCSD(T) on a cluster and RPBE and ωB97M-V on a cluster": {"on_each_member's_sign": {"agree": 5, "disagree": 0}, "on_each_pair's_order": {"agree": 4, "disagree": 0, "too_close_to_tell": 6}}, "all methods": {"on_each_member's_sign": {"agree": 0, "disagree": 5}, "on_each_pair's_order": {"agree": 0, "disagree": 2, "too_close_to_tell": 8}}, "HSE06-D3(BJ) against r²SCAN+rVV10": {"on_each_member's_sign": {"agree": 5, "disagree": 0}, "on_each_pair's_order": {"agree": 5, "disagree": 0, "too_close_to_tell": 5}, "mean_difference": -0.09, "mean_absolute_difference_as_percent_of_the_mean_size": 33.1, "mean_absolute_difference_in_changes_between_members_as_percent_of_their_mean_size": 45.5}, "rev-vdW-DF2 against r²SCAN+rVV10": {"on_each_member's_sign": {"agree": 5, "disagree": 0}, "on_each_pair's_order": {"agree": 4, "disagree": 0, "too_close_to_tell": 6}, "mean_difference": -0.004, "mean_absolute_difference_as_percent_of_the_mean_size": 4.4, "mean_absolute_difference_in_changes_between_members_as_percent_of_their_mean_size": 40.9}, "RPBE against r²SCAN+rVV10": {"on_each_member's_sign": {"agree": 0, "disagree": 5}, "on_each_pair's_order": {"agree": 1, "disagree": 1, "too_close_to_tell": 8}, "mean_difference": 0.394, "mean_absolute_difference_as_percent_of_the_mean_size": 144.9, "mean_absolute_difference_in_changes_between_members_as_percent_of_their_mean_size": 168.2}, "CCSD(T) on a cluster against r²SCAN+rVV10": {"on_each_member's_sign": {"agree": 3, "disagree": 0}, "on_each_pair's_order": {"agree": 3, "disagree": 0}, "mean_difference": 0.08, "mean_absolute_difference_as_percent_of_the_mean_size": 30.4, "mean_absolute_difference_in_changes_between_members_as_percent_of_their_mean_size": 111.1}, "ωB97M-V on a cluster against r²SCAN+rVV10": {"on_each_member's_sign": {"agree": 2, "disagree": 0}, "on_each_pair's_order": {"agree": 0, "disagree": 0, "too_close_to_tell": 1}, "mean_difference": -0.035, "mean_absolute_difference_as_percent_of_the_mean_size": 14.6, "mean_absolute_difference_in_changes_between_members_as_percent_of_their_mean_size": 25.0}}}, {"quantity": "the reaction energy, in eV", "methods_and_checks": [{"for": ["strained by −3.0% in its plane", "strained by +1.5% in its plane", "strained by +3.0% in its plane"], "about": "Plane-wave PAW DFT on slabs in the DFT code, with no zero-point terms. A learned potential proposed the structures, r²SCAN+rVV10 converged them, and any other method is a single point on those. This sort of step missed our check against measurements. Against 3 measured activation energies of hydrides' and HCl's sticking on Si(001) and Ge(001), with zero-point terms added and the lowest of our mechanisms for each, r²SCAN+rVV10 was off by 0.33 eV on average (98% of their mean size), and too low in each. On the same structures the error was 0.26 eV (77%) in HSE06-D3(BJ), 0.21 eV (62%) in rev-vdW-DF2, 0.19 eV (57%) in RPBE. An apparent activation energy of sticking is only a rough measure of the saddle's energy from the gas. RPBE has no dispersion term, so can put a state that dispersion binds, as it does a large adsorbed molecule, far too high. The methods' agreement is therefore also counted without it. A value “on a cluster” is a hybrid's on the slab, corrected to the named method on a cluster that is cut from it, and so isn't independent of that hybrid's."}, {"for": ["strained by −1.5% in its plane", "none"], "about": "Plane-wave PAW DFT on slabs in the DFT code, with no zero-point terms. A learned potential proposed the structures, r²SCAN+rVV10 converged them, and any other method is a single point on those. This sort of step missed our check against measurements. Against 3 measured activation energies of hydrides' and HCl's sticking on Si(001) and Ge(001), with zero-point terms added and the lowest of our mechanisms for each, r²SCAN+rVV10 was off by 0.33 eV on average (98% of their mean size), and too low in each. On the same structures the error was 0.26 eV (77%) in HSE06-D3(BJ), 0.21 eV (62%) in rev-vdW-DF2, 0.19 eV (57%) in RPBE. An apparent activation energy of sticking is only a rough measure of the saddle's energy from the gas. RPBE has no dispersion term, so can put a state that dispersion binds, as it does a large adsorbed molecule, far too high. The methods' agreement is therefore also counted without it."}], "members": [{"member": "strained by −3.0% in its plane", "note": "Its own record lists a doubt.", "r²SCAN+rVV10": -0.09, "CCSD(T) on a cluster": -0.18, "HSE06-D3(BJ)": -0.05, "rev-vdW-DF2": 0.04, "RPBE": 0.26, "ωB97M-V": -0.19}, {"member": "strained by −1.5% in its plane", "note": "Its own record lists a doubt. Its largest rise ends at a product far above its lowest.", "r²SCAN+rVV10": -0.12, "HSE06-D3(BJ)": -0.07, "rev-vdW-DF2": 0.0, "RPBE": 0.22}, {"member": "none", "note": "Its own record lists a doubt. Its largest rise ends at a product far above its lowest.", "r²SCAN+rVV10": -0.14, "HSE06-D3(BJ)": -0.09, "rev-vdW-DF2": -0.02, "RPBE": 0.18}, {"member": "strained by +1.5% in its plane", "r²SCAN+rVV10": -0.15, "CCSD(T) on a cluster": -0.13, "HSE06-D3(BJ)": -0.1, "rev-vdW-DF2": -0.03, "RPBE": 0.15, "ωB97M-V on a cluster": -0.23}, {"member": "strained by +3.0% in its plane", "r²SCAN+rVV10": -0.14, "CCSD(T) on a cluster": -0.09, "HSE06-D3(BJ)": -0.08, "rev-vdW-DF2": -0.04, "RPBE": 0.13, "ωB97M-V on a cluster": -0.23}], "agreement": {"margin": 0.03, "all methods but CCSD(T) on a cluster and RPBE and ωB97M-V on a cluster": {"on_each_member's_sign": {"agree": 1, "disagree": 1, "too_close_to_tell": 3}, "on_each_pair's_order": {"agree": 2, "disagree": 0, "too_close_to_tell": 8}}, "all methods": {"on_each_member's_sign": {"agree": 0, "disagree": 5}, "on_each_pair's_order": {"agree": 1, "disagree": 2, "too_close_to_tell": 7}}, "HSE06-D3(BJ) against r²SCAN+rVV10": {"on_each_member's_sign": {"agree": 5, "disagree": 0}, "on_each_pair's_order": {"agree": 2, "disagree": 0, "too_close_to_tell": 8}, "mean_difference": 0.05, "mean_absolute_difference_as_percent_of_the_mean_size": 39.1, "mean_absolute_difference_in_changes_between_members_as_percent_of_their_mean_size": null}, "rev-vdW-DF2 against r²SCAN+rVV10": {"on_each_member's_sign": {"agree": 1, "disagree": 1, "too_close_to_tell": 3}, "on_each_pair's_order": {"agree": 3, "disagree": 0, "too_close_to_tell": 7}, "mean_difference": 0.118, "mean_absolute_difference_as_percent_of_the_mean_size": 92.2, "mean_absolute_difference_in_changes_between_members_as_percent_of_their_mean_size": null}, "RPBE against r²SCAN+rVV10": {"on_each_member's_sign": {"agree": 0, "disagree": 5}, "on_each_pair's_order": {"agree": 3, "disagree": 0, "too_close_to_tell": 7}, "mean_difference": 0.316, "mean_absolute_difference_as_percent_of_the_mean_size": 246.9, "mean_absolute_difference_in_changes_between_members_as_percent_of_their_mean_size": null}, "CCSD(T) on a cluster against r²SCAN+rVV10": {"on_each_member's_sign": {"agree": 3, "disagree": 0}, "on_each_pair's_order": {"agree": 0, "disagree": 2, "too_close_to_tell": 1}, "mean_difference": -0.00667, "mean_absolute_difference_as_percent_of_the_mean_size": 42.1, "mean_absolute_difference_in_changes_between_members_as_percent_of_their_mean_size": 233.3}, "ωB97M-V on a cluster against r²SCAN+rVV10": {"on_each_member's_sign": {"agree": 2, "disagree": 0}, "on_each_pair's_order": {"agree": 0, "disagree": 0, "too_close_to_tell": 1}, "mean_difference": -0.085, "mean_absolute_difference_as_percent_of_the_mean_size": 58.6, "mean_absolute_difference_in_changes_between_members_as_percent_of_their_mean_size": null}}}]}